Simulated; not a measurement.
{"formula": "HfTiAs", "space_group": "P4/nmm", "property": "Bader charges", "method": {"name": "r²SCAN, with Bader's analysis of the density", "program": "our DFT code", "known_error": "In our tests on over 100 crystals, our DFT code's and VASP's mean charges of an element differed by 0.01 e in the median, and by about 0.3 e at most, in perchlorates, where our DFT code's match a calculation with all the electrons."}, "notes": ["A Bader charge is not an oxidation state: in a salt it's usually smaller, and in an alloy it also counts how the atoms share the space.", "Our own script averages the atoms' charges, and gives any maximum of the density on a bond between two like atoms of a non-metal or metalloid to those atoms.", "Electrons between the atoms, as in an electride, count as an atom's unless the density has a maximum there.", "The values leave out spin–orbit coupling."], "caution": "The crystal's structure or ground state is in some doubt; see the notes after the results.", "structure": {"origin_choice": 2, "cell": {"a": 3.725, "c": 7.447}, "sites": [["Hf", "2c", 0.25, 0.25, 0.366], ["Ti", "2a", 0.75, 0.25, 0], ["As", "2c", 0.25, 0.25, 0.7445]], "relaxed_in": "r²SCAN", "starting_structure": "a calculated one from the Alexandria database"}, "values": {"mean_charges_e": {"Hf": 1.22, "Ti": 0.74, "As": -1.96}, "mean_basin_volumes_Å3": {"Hf": 16.2, "Ti": 12.3, "As": 23.1}}, "ground_state": {"method": "r²SCAN", "program": "our DFT code", "energy_above_hull_meV_per_atom": 8, "magnetic_order": "none"}, "notes_on_the_results": {"notes": ["The remaining notes are on the crystal's structure and ground state.", "The crystal lies 8 meV per atom above another structure of this formula, one from OQMD in space group Pnma."]}, "run_times": {"this_property": ["Our DFT code, r²SCAN single point with Bader charges (6 atoms, 968 k-points): 36 s on 4 vCPUs (Intel Xeon)."]}}